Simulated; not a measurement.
{"formula": "Ba2Rh3", "space_group": "Fdd2", "property": "Bader charges", "method": {"name": "r²SCAN, with Bader's analysis of the density", "program": "our DFT code", "known_error": "In our tests on over 100 crystals, our DFT code's and VASP's mean charges of an element differed by 0.01 e in the median, and by about 0.3 e at most, in perchlorates, where our DFT code's match a calculation with all the electrons."}, "notes": ["Sites are numbered by element in the order of the structure's list, and are given only where an element's atoms differ by 0.05 e or more.", "A Bader charge is not an oxidation state: in a salt it's usually smaller, and in an alloy it also counts how the atoms share the space.", "Our own script averages the atoms' charges, and gives any maximum of the density on a bond between two like atoms of a non-metal or metalloid to those atoms.", "Electrons between the atoms, as in an electride, count as an atom's unless the density has a maximum there."], "caution": "The crystal's structure or ground state is in some doubt; see the notes after the results.", "values": {"mean_charges_e": {"Ba": 1.13, "Rh": -0.75}, "charges_of_unlike_sites_e": {"Rh1": -0.69, "Rh2": -0.78}, "mean_basin_volumes_Å3": {"Ba": 25.7, "Rh": 23.6}}, "structure": {"cell": {"a": 9.835, "b": 16.442, "c": 6.051}, "sites": [["Ba", "16b", 0.084, 0.2048, 0], ["Rh", "8a", 0, 0, 0.2707], ["Rh", "16b", 0.09, 0.1253, 0.4705]], "relaxed_in": "r²SCAN", "starting_structure": "a calculated one from the Alexandria database"}, "ground_state": {"method": "r²SCAN", "program": "our DFT code", "energy_above_hull_meV_per_atom": 37, "magnetic_order": "ferromagnetic", "kind_of_order_is_decided_in_this_method": false}, "notes_on_the_results": {"notes": ["The remaining notes are on the crystal's structure and ground state.", "The crystal lies 37 meV per atom above another structure of this formula, one from OQMD in space group Cmce.", "The magnetic order is undecided, since the lowest states are too close to rank with confidence. DFT often gives a metal weak moments that the real one lacks, so this one's may not be real."]}, "run_times": {"this_property": ["Our DFT code, r²SCAN single point with Bader charges (10 atoms, 384 k-points, spin-polarised): 1.8 min on 16 vCPUs (Intel Xeon)."]}}